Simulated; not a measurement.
{"material": "amorphous Si₉₅Mg₅ oxynitride with 16% N", "nominal_atomic_percent": {"Mg": 1.78, "N": 10.3, "O": 54.06, "Si": 33.86}, "how_its_cells_were_made": "The learned potential PET-MAD-S 1.6 cooled 6 melts of about 98 atoms (starting temperature 3900 to 4400 K) at 85 to 96 K/ps, with its pressure corrected to DFT's, to 45% of their starting temperature, and then to 300 K in a few ps. VASP, in r²SCAN+rVV10 without spin, then relaxed each glass's atoms and volume at 0 K. Springs kept the hot anions from pairing. So fast a quench leaves more disorder than a real glass has, and the composition may really crystallise or unmix.", "cell": "Number 5 of 6. One cell's values scatter about the glass's.", "atoms_in_the_cell": {"Mg": 2, "N": 10, "O": 53, "Si": 33}, "structure": {"method": "A learned potential's quench, last relaxed in r²SCAN+rVV10 by our DFT code.", "cubic_cell_side_angstrom": 11.306, "positions_angstrom": {"Mg": [[0.98, 1.17, 9.84], [2.88, 9.98, 3.53]], "N": [[3.35, 6.02, 5.2], [5.9, 7.18, 11.28], [2.99, 3.25, 6.22], [11.15, 0.68, 2.27], [3.69, 2.73, 3.47], [10.52, 4.29, 6.34], [2.62, 5.41, 2.46], [6.3, 6.44, 8.56], [0.57, 2.97, 10.68], [1.23, 3.03, 2.19]], "O": [[3.17, 0.86, 6.27], [11.07, 4.64, 8.72], [9.59, 9.52, 9.8], [3.16, 3.36, 0.77], [6.6, 2.12, 0.56], [5.84, 4.64, 1.08], [1.78, 10.06, 1.93], [9.25, 0.76, 10.29], [3.97, 7.46, 9.53], [6.58, 10.87, 1.09], [7.2, 1.98, 8.86], [5.61, 3.67, 9.92], [4.7, 2.05, 8.06], [7.05, 8.95, 9.53], [4.96, 9.34, 2.59], [6.37, 4.01, 7.33], [7.97, 4.12, 10.93], [9.37, 10.37, 3.68], [10.28, 5.23, 11.16], [9.98, 7.99, 2.75], [8.38, 6.71, 10.16], [8.27, 11.04, 8.15], [10.28, 5.52, 3.68], [10.55, 6.87, 7.09], [6.05, 1.37, 3.02], [1.01, 7.08, 3.98], [4.46, 9.46, 0.01], [7.99, 6.18, 6.45], [1.64, 5.6, 7.16], [9.23, 8.13, 5.15], [1.92, 1.03, 0.43], [1.54, 5.48, 10.92], [3.09, 7.31, 0.67], [4.0, 5.28, 7.8], [4.3, 7.76, 7.05], [9.69, 2.15, 8.12], [8.63, 8.5, 7.57], [4.21, 0.37, 1.56], [7.44, 8.69, 3.25], [1.36, 1.56, 4.46], [0.49, 6.72, 1.54], [8.47, 1.13, 2.21], [1.18, 4.59, 4.58], [10.49, 2.86, 3.97], [3.68, 0.39, 4.04], [0.19, 10.87, 11.02], [2.1, 1.75, 8.53], [9.4, 10.32, 1.06], [5.77, 6.77, 2.6], [8.03, 6.08, 1.3], [5.47, 7.93, 4.84], [8.57, 4.59, 8.33], [2.97, 8.69, 4.85]], "Si": [[4.43, 1.28, 2.93], [8.56, 1.17, 8.85], [2.11, 5.87, 4.05], [6.39, 6.16, 1.27], [3.03, 4.91, 6.52], [5.92, 2.94, 8.5], [8.98, 8.79, 3.71], [0.08, 5.51, 7.23], [8.72, 5.53, 11.23], [2.92, 1.85, 4.95], [1.67, 2.65, 0.59], [9.82, 3.73, 7.8], [5.92, 8.2, 3.34], [0.26, 4.56, 10.45], [3.96, 7.65, 5.47], [9.09, 7.38, 6.54], [6.91, 7.35, 9.89], [7.26, 5.34, 7.65], [1.95, 6.21, 1.04], [9.88, 10.67, 10.88], [2.84, 3.7, 2.37], [10.88, 4.3, 4.62], [8.35, 9.53, 8.74], [1.0, 11.2, 1.2], [5.05, 10.32, 1.24], [6.46, 3.61, 11.29], [4.61, 6.71, 8.23], [3.19, 2.0, 7.42], [6.95, 1.05, 1.71], [0.4, 2.02, 3.24], [4.31, 7.85, 11.06], [9.6, 11.29, 2.37], [11.05, 6.81, 2.98]]}}, "density": {"method": "The volume that VASP's r²SCAN+rVV10 gave after the learned potential's quench.", "known_error": "It was 4% from the measured density (root mean square) in 45 oxide glasses and dense films.", "caution": "Some of these results are doubtful; see the notes after them.", "g_per_cm3": 2.26, "notes_on_the_results": {"caution": ["In this cell, 8.8% of the volume lies over 2.2 Å from any atom, where another cell of this glass has 2%. Such holes can put the density, the conductivity and the dielectric constants far under a dense film's."]}}, "thermal_conductivity": {"method": "Calculated by the harmonic theory of Allen and Feldman, in r²SCAN+rVV10 without spin, by our plane-wave PAW DFT code. That relaxed the cell's atoms again at its volume, to 0.003 eV/Å, and found its force constants by perturbation theory, at 500 eV and Γ. They were interpolated to 4×4×4 wavevectors, with the long-ranged forces of the Born charges. A mode's diffusivity sums its couplings to the others by the heat flux, and we gave that sum's delta function a Gaussian's standard deviation of 1.6 meV, which is four spacings of the lower half of the modes. The modes have Bose–Einstein statistics, and the structure is frozen at every temperature. Anharmonicity, the long free paths of sound waves, any electrons' heat and a film's interfaces are left out.", "known_error": "It usually reads low, and it failed its check on films. For about 55 bulk oxide glasses at room temperature, it gave a median 0.8 of the measured value, and 0.65 to 1.1 for eight in ten. About a quarter of those were measured as diffusivities, which we multiplied by our own heat capacities. For 19 oxide and nitride films the median was 0.8 too, but that range was 0.5 to 1.6, and it predicted the changes between one laboratory's films no better than assuming none. In–Zn and In–Ga–Zn oxides read 0.45 to 0.75, and no oxide of Hf or Zr could be checked. Other temperatures are nearly unchecked, and the cold values can be much lower still, as Si₃N₄'s was at 100 K.", "at_300_k_w_per_m_k": 0.823, "along_x_y_and_z_at_300_k_w_per_m_k": [0.799, 0.802, 0.868], "by_temperature_w_per_m_k": {"100 K": 0.384, "150 K": 0.549, "200 K": 0.667, "250 K": 0.755, "300 K": 0.823, "400 K": 0.917, "500 K": 0.978, "600 K": 1.02}}, "dielectric_response": {"method": "Perturbation theory in r²SCAN+rVV10 by our DFT code, on a shifted 2×2×2 mesh, with the ions' part from the harmonic modes at Γ. One soft mode can dominate that part in a cell.", "known_error": "These weren't themselves checked against measurements. In 356 oxide cells both constants were a median 2% above those of a method in VASP, whose static constant erred by about 25% against measured oxides. That one was 1.6 to 1.8 times too high for five of nine films with much La or Zr, and only 0.4 to 0.6 of the four highest measured constants, those of Nb₂O₅, SrTa₂O₆, LaLuO₃ and a bismuth borate.", "electronic_dielectric_constant": 2.31, "static_dielectric_constant": 4.29, "mean_born_charges_e": {"Mg": 1.97, "N": -1.94, "O": -1.64, "Si": 3.1}}, "run_times": ["r²SCAN+rVV10 relaxation, perturbation theory with a field and Allen–Feldman sums in our DFT code (98 atoms): 420 s on 16 vCPUs (AMD EPYC)."]}